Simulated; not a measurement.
{"material": "amorphous SiO₂/largely crystalline HfO₂ with an oxide layer of 75% Sn and 25% Sr", "family": "dipole layers between amorphous silica and largely crystalline hafnia", "design": {"dopant": "Sr", "codopant": "Sn", "share": 75}, "added_cations_1e14_per_cm2": {"Sn": 5.44, "Sr": 1.81}, "method": "Learned potentials made this structure. NEP89 quenched the two films, and PET-MAD relaxed them, and then, with every mass set to 25 u, melted the middle of the stack at 5000 K, held it at 3200 K for 4.5 ps, cooled it to 1400 K in 9 ps and then to 100 K, and relaxed it. r²SCAN at 500 eV (PAW, Γ point, dipole correction) then relaxed it for up to 12 steps, towards 0.12 eV/Å. Atoms tagged 0 stayed where the potentials put them, and those tagged 2 moved as one body. The undoped stacks' and crystalline oxides' values were calculated beforehand in the DFT code, with the same PAW files. A threshold shift is the vacuum step of a blank, which is the same stack with a layer of HfO₂, less this stack's.", "check_against_measurements": "This method missed its check: for six elements, differences between mean shifts were 0.32 V off, where 0.25 was allowed and predicting no change gives 0.44. That supports a large change's direction, and not its size. The other quantities are unchecked. No measured shift was compared for Sn. Measured with Sr alone, in other stacks: the most negative of five caps of unknown dose (Kirsch et al., Applied Physics Letters, 2008), whose shifts were 0.25 to 0.6 V in size (Sivasubramani et al., VLSI Symposium 2007).", "limits": "There is no silicon channel, gate metal or fixed charge, and the layer was put at the interface by hand. The potentials have no explicit long-range electrostatics. PET-MAD's energies favour large dipoles more than r²SCAN's do, so it probably exaggerates differences between layers. The slab's free faces can set its gap. The melt's height is fixed by an assumed volume for each oxide, which the added thickness mostly repeats.", "note": "This is one small glass. Its step scatters from glass to glass by 0.6 to 1.2 V, depending on the layer, so only the mean of many is a prediction. A state's shares are as the DFT code divides it among the atoms, and another division would give other shares.", "zero_of_the_shifts": "The blank only adds HfO₂ to HfO₂, which should shift nothing, yet its vacuum step lies 0.26 ± 0.05 V from that of the stack with no layer, for an unknown cause. So the zero of these shifts is unsure by about that much, and those from the blank were mostly more negative than the measured ones.", "threshold_shift_of_all_cells_V": {"mean": -0.288, "standard_error": 0.073, "cells": 123, "mean_from_the_stack_with_no_layer": -0.022}, "r2SCAN": {"vacuum_step_hafnia_less_silica_eV": -0.92, "slab_gap_eV": 3.202, "highest_filled_state_shares": {"O": 0.95, "Si": 0.0, "Hf": 0.04, "Sr": 0.0, "Sn": 0.0}, "lowest_empty_state_shares": {"O": 0.6, "Si": 0.03, "Hf": 0.07, "Sr": 0.02, "Sn": 0.28}, "threshold_shift_V": 0.124, "largest_force_left_eV_per_angstrom": 0.109, "dopants": {"Sn": {"effective_coordination_number": 4.78, "oxygen_bond_angstrom": 2.018, "share_of_its_oxygens_on_Si": 0.26, "share_of_its_oxygens_on_Hf": 0.57}, "Sr": {"effective_coordination_number": 5.46, "oxygen_bond_angstrom": 2.625, "share_of_its_oxygens_on_Si": 0.18, "share_of_its_oxygens_on_Hf": 0.64}}, "Si_O_Si_bridges": 45, "oxygens_on_one_Si": 6, "O_O_bonds": 0}, "structure_from_the_learned_potentials": {"cell_angstrom": [10.5, 10.5, 29.0], "elements": "O Si O O Si O O O Si O O O Si Si O O Si O O Si Si Si O O O O O O O Si Si O O Si O Si Si O Si O O O O O O O Si O O Si O Si O Si O Si O O O Si O O O Si O O Si Si O O O O O O Hf O O Hf O Hf O Hf O O Hf O O O O O O Hf O O Hf Hf O O Hf O Hf O O O O O O Hf Hf Hf O Hf O Hf Hf O Hf O O O O Hf O O O Hf Hf O O Hf O O O Hf O O Hf O O O Hf O O O O O O O Sr Sn O O Sn O O O O O O Sr O O Sn Sn Sn Sn", "tags": "1110100111100111100000000110110111001101000010001111101001101001000010112221222212112121221121211111221121111122211211221122122112221211122212211111111111111111111111", "positions_angstrom": [[4.046, 5.535, 15.37], [9.669, 9.513, 11.929], [5.993, 6.18, 9.049], [5.727, 4.44, 7.269], [4.383, 7.393, 11.836], [9.86, 3.636, 5.869], [4.069, 10.345, 7.607], [7.583, 7.799, 10.475], [0.71, 1.589, 11.778], [6.829, 3.743, 9.549], [4.542, 5.88, 12.37], [3.89, 1.062, 5.265], [5.192, 7.603, 6.053], [6.404, 1.859, 12.44], [0.792, 4.825, 9.997], [3.206, 5.738, 9.021], [1.611, 6.024, 9.218], [2.062, 2.992, 5.618], [9.553, 6.292, 6.027], [6.739, 4.906, 8.426], [4.602, 10.347, 6.062], [10.162, 10.208, 6.495], [0.714, 2.523, 7.805], [4.682, 3.587, 5.181], [3.867, 2.398, 7.524], [9.429, 9.537, 10.324], [2.218, 1.135, 12.285], [0.279, 1.008, 5.697], [8.744, 2.047, 9.008], [8.468, 8.623, 9.356], [3.622, 2.554, 5.904], [1.454, 7.328, 10.203], [6.352, 3.497, 12.639], [7.276, 7.831, 12.101], [6.201, 0.14, 6.23], [4.479, 6.776, 8.897], [1.455, 7.401, 11.832], [0.622, 1.406, 10.191], [4.22, 1.172, 8.549], [3.445, 1.229, 9.958], [7.399, 4.626, 5.293], [4.439, 8.884, 5.355], [8.222, 4.952, 7.74], [5.248, 6.187, 5.258], [5.861, 1.403, 8.897], [1.017, 6.368, 7.734], [5.783, 4.693, 5.676], [9.318, 7.638, 8.362], [9.193, 4.845, 11.784], [0.272, 4.668, 11.563], [2.917, 7.899, 12.384], [3.559, 1.774, 11.497], [10.128, 0.534, 12.476], [8.778, 4.847, 6.193], [7.269, 1.601, 11.085], [7.301, 9.563, 6.732], [8.658, 9.953, 5.954], [0.186, 4.38, 16.321], [0.375, 8.503, 12.307], [10.303, 7.266, 7.118], [0.558, 3.147, 12.102], [10.142, 0.188, 8.049], [4.367, 7.405, 7.423], [7.182, 2.154, 9.56], [7.586, 9.566, 8.335], [0.325, 8.695, 6.464], [10.347, 1.604, 8.816], [0.586, 2.57, 6.19], [10.435, 1.333, 15.883], [6.732, 8.081, 6.33], [5.684, 8.248, 12.396], [4.373, 7.691, 10.23], [8.8, 9.567, 21.805], [5.3, 6.844, 22.004], [1.801, 8.318, 23.39], [7.17, 8.298, 19.928], [3.542, 1.922, 23.814], [0.047, 0.482, 22.284], [5.293, 4.314, 21.807], [0.047, 5.73, 22.291], [8.923, 7.725, 18.238], [5.302, 8.317, 23.394], [3.516, 5.729, 20.13], [1.878, 6.25, 17.509], [7.048, 0.48, 22.291], [5.36, 0.458, 18.161], [7.046, 1.92, 23.819], [7.046, 3.093, 19.743], [0.05, 9.613, 23.757], [1.798, 6.843, 22.002], [7.758, 2.083, 16.522], [8.764, 4.347, 19.671], [1.797, 1.594, 21.998], [10.428, 0.291, 20.11], [8.794, 3.066, 23.395], [1.698, 9.786, 19.694], [0.392, 8.135, 20.074], [0.227, 7.638, 15.62], [7.081, 1.55, 18.447], [5.494, 5.435, 17.877], [1.794, 3.066, 23.391], [7.053, 9.613, 23.767], [0.379, 9.492, 17.746], [9.403, 2.801, 18.438], [3.55, 7.174, 23.814], [8.583, 0.075, 18.208], [3.61, 0.076, 20.087], [5.279, 4.319, 19.628], [3.722, 1.747, 18.447], [10.359, 1.042, 17.851], [0.047, 1.919, 23.815], [3.548, 5.73, 22.289], [8.799, 6.844, 22.003], [2.095, 4.621, 16.161], [1.728, 6.508, 19.552], [8.797, 1.597, 22.002], [8.845, 3.866, 16.439], [1.834, 0.969, 18.366], [3.552, 9.616, 23.765], [0.051, 7.171, 23.818], [5.437, 2.919, 17.769], [9.063, 9.129, 19.709], [5.305, 9.564, 21.809], [5.298, 1.593, 22.005], [7.042, 5.593, 20.127], [8.801, 8.317, 23.392], [7.047, 5.729, 22.292], [0.024, 5.416, 20.059], [2.989, 9.356, 15.846], [3.547, 0.48, 22.288], [7.038, 4.362, 23.768], [1.804, 9.565, 21.804], [8.354, 9.837, 15.334], [5.294, 3.068, 23.393], [6.965, 0.352, 20.164], [3.877, 2.934, 19.901], [5.481, 9.498, 19.641], [8.789, 4.316, 21.81], [7.052, 7.17, 23.819], [1.795, 4.315, 21.808], [6.964, 6.92, 18.344], [0.04, 4.362, 23.764], [3.543, 4.365, 23.765], [2.602, 8.272, 18.763], [7.461, 6.505, 12.99], [5.382, 8.183, 18.141], [1.102, 5.878, 12.348], [8.298, 9.008, 12.629], [5.119, 8.106, 15.609], [8.611, 1.21, 14.853], [2.17, 3.892, 14.311], [4.896, 1.227, 12.232], [5.428, 4.229, 16.195], [7.069, 1.061, 13.649], [7.214, 4.705, 15.326], [2.858, 3.019, 16.998], [7.275, 7.387, 16.319], [4.734, 2.998, 14.744], [8.997, 3.185, 14.326], [2.46, 1.354, 15.014], [3.505, 3.359, 11.692], [8.256, 5.128, 17.882], [7.886, 4.584, 13.284], [9.026, 8.314, 16.322], [3.917, 4.322, 13.417], [1.715, 8.252, 16.818]]}, "structure_after_r2SCAN": {"cell_angstrom": [10.5, 10.5, 29.0], "elements": "O Si O O Si O O O Si O O O Si Si O O Si O O Si Si Si O O O O O O O Si Si O O Si O Si Si O Si O O O O O O O Si O O Si O Si O Si O Si O O O Si O O O Si O O Si Si O O O O O O Hf O O Hf O Hf O Hf O O Hf O O O O O O Hf O O Hf Hf O O Hf O Hf O O O O O O Hf Hf Hf O Hf O Hf Hf O Hf O O O O Hf O O O Hf Hf O O Hf O O O Hf O O Hf O O O Hf O O O O O O O Sr Sn O O Sn O O O O O O Sr O O Sn Sn Sn Sn", "tags": "1110100111100111100000000110110111001101000010001111101001101001000010112221222212112121221121211111221121111122211211221122122112221211122212211111111111111111111111", "positions_angstrom": [[4.348, 5.912, 15.033], [9.655, 9.648, 11.914], [5.983, 6.166, 9.068], [5.727, 4.44, 7.269], [4.377, 7.549, 11.693], [9.86, 3.636, 5.869], [4.069, 10.345, 7.607], [7.566, 7.861, 10.403], [0.748, 1.715, 11.728], [6.834, 3.74, 9.537], [4.639, 6.003, 12.013], [3.89, 1.062, 5.265], [5.192, 7.603, 6.053], [6.436, 1.975, 12.436], [0.841, 4.874, 9.955], [3.214, 5.763, 9.056], [1.627, 6.086, 9.21], [2.062, 2.992, 5.618], [9.553, 6.292, 6.027], [6.739, 4.906, 8.426], [4.602, 10.347, 6.062], [10.162, 10.208, 6.495], [0.714, 2.523, 7.805], [4.682, 3.587, 5.181], [3.867, 2.398, 7.524], [9.441, 9.597, 10.3], [2.251, 1.289, 12.262], [0.279, 1.008, 5.697], [8.749, 2.038, 9.016], [8.504, 8.665, 9.333], [3.622, 2.554, 5.904], [1.437, 7.41, 10.159], [6.379, 3.649, 12.458], [7.241, 7.986, 11.993], [6.201, 0.14, 6.23], [4.479, 6.776, 8.897], [1.426, 7.516, 11.789], [0.684, 1.45, 10.155], [4.22, 1.172, 8.549], [3.49, 1.162, 9.975], [7.399, 4.626, 5.293], [4.439, 8.884, 5.355], [8.222, 4.952, 7.74], [5.248, 6.187, 5.258], [5.865, 1.409, 8.874], [1.017, 6.368, 7.734], [5.783, 4.693, 5.676], [9.318, 7.638, 8.362], [9.181, 4.984, 11.546], [0.272, 4.781, 11.487], [2.916, 7.967, 12.304], [3.612, 1.835, 11.451], [10.112, 0.703, 12.393], [8.778, 4.847, 6.193], [7.245, 1.618, 11.074], [7.301, 9.563, 6.732], [8.658, 9.953, 5.954], [0.473, 4.953, 15.809], [0.378, 8.65, 12.269], [10.303, 7.266, 7.118], [0.572, 3.269, 12.029], [10.142, 0.188, 8.049], [4.367, 7.405, 7.423], [7.179, 2.153, 9.542], [7.586, 9.566, 8.335], [0.325, 8.695, 6.464], [10.347, 1.604, 8.816], [0.586, 2.57, 6.19], [10.75, 1.965, 15.62], [6.732, 8.081, 6.33], [5.653, 8.418, 12.303], [4.369, 7.859, 10.098], [9.237, 10.074, 21.431], [5.738, 7.351, 21.63], [2.239, 8.825, 23.016], [7.575, 8.77, 19.557], [3.98, 2.43, 23.44], [0.484, 0.989, 21.91], [5.731, 4.822, 21.433], [0.485, 6.238, 21.917], [9.39, 8.121, 17.962], [5.74, 8.825, 23.02], [3.97, 6.224, 19.768], [2.32, 6.658, 17.198], [7.486, 0.987, 21.917], [5.735, 0.946, 17.834], [7.484, 2.427, 23.445], [7.478, 3.578, 19.394], [0.488, 10.12, 23.383], [2.236, 7.351, 21.628], [8.099, 2.425, 16.237], [9.176, 4.835, 19.296], [2.234, 2.101, 21.624], [10.867, 0.76, 19.704], [9.232, 3.574, 23.021], [2.138, 10.24, 19.338], [0.842, 8.628, 19.696], [0.769, 7.937, 15.286], [7.453, 2.01, 18.136], [5.892, 5.929, 17.531], [2.232, 3.573, 23.017], [7.491, 10.121, 23.393], [0.755, 9.909, 17.201], [9.846, 3.281, 18.075], [3.987, 7.681, 23.44], [8.992, 0.494, 17.86], [4.02, 0.58, 19.735], [5.675, 4.817, 19.294], [4.096, 2.246, 18.17], [10.749, 1.486, 17.545], [0.484, 2.426, 23.441], [3.986, 6.238, 21.915], [9.237, 7.352, 21.629], [2.405, 5.067, 15.792], [2.151, 6.963, 19.201], [9.235, 2.104, 21.628], [9.239, 4.227, 16.113], [2.267, 1.332, 17.912], [3.99, 10.123, 23.391], [0.489, 7.679, 23.444], [5.788, 3.403, 17.516], [9.455, 9.579, 19.373], [5.743, 10.072, 21.435], [5.736, 2.1, 21.631], [7.474, 6.086, 19.753], [9.239, 8.825, 23.018], [7.485, 6.236, 21.918], [0.452, 5.9, 19.688], [3.487, 9.717, 15.461], [3.985, 0.987, 21.914], [7.475, 4.869, 23.394], [2.242, 10.072, 21.43], [9.252, 10.158, 14.806], [5.732, 3.575, 23.019], [7.387, 0.801, 19.802], [4.268, 3.429, 19.619], [5.883, 9.956, 19.26], [9.226, 4.824, 21.436], [7.489, 7.677, 23.445], [2.232, 4.822, 21.434], [7.398, 7.392, 17.963], [0.477, 4.869, 23.39], [3.981, 4.872, 23.391], [3.054, 8.748, 18.394], [7.421, 6.666, 12.871], [5.825, 8.666, 17.747], [1.017, 6.014, 12.302], [8.237, 9.165, 12.538], [5.567, 8.407, 15.199], [8.935, 1.544, 14.593], [2.492, 4.142, 14.019], [4.906, 1.345, 12.327], [5.688, 4.653, 15.934], [7.183, 1.308, 13.671], [7.479, 5.019, 15.085], [3.163, 3.561, 16.788], [7.8, 7.92, 15.978], [5.007, 3.284, 14.614], [9.182, 3.478, 14.01], [2.805, 1.666, 14.867], [3.65, 3.424, 11.47], [8.656, 5.56, 17.5], [7.936, 4.773, 13.07], [9.628, 8.722, 16.052], [4.234, 4.439, 13.119], [2.216, 8.653, 16.453]]}, "run_times": ["melt and quench of 2 cells with the learned potential PET-MAD, 64 runs (166 atoms): 2,169 to 5,450 s each on 4 vCPUs (AMD EPYC, Intel Xeon).", "r²SCAN relaxation, 127 runs (166 atoms): 110 to 1,096 s each on 16 vCPUs (AMD EPYC, Intel Xeon).", "HSE06 single point, 4 runs (166 atoms): 696 to 1,161 s each on 16 vCPUs (Intel Xeon)."]}